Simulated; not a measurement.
{"formula": "LiZn(CO3)(OH)", "space_group": "Pmn2_1", "property": "electric field gradients and quadrupole couplings", "method": {"name": "r²SCAN", "program": "dft", "known_error": "In our tests on 74 crystals, 83 quadrupole couplings of various elements lay typically 10% from the measured ones, and within 25% four times in five, though small ones can be far off."}, "notes": ["The gradients are for atoms at rest. Vzz is the tensor's principal value of largest size. A coupling is the size of eQVzz/h, for the isotope's tabulated quadrupole moment Q (Stone, IAEA, INDC(NDS)-0833, 2021). A site's number counts its element's sites in the structure's order.", "Our tests had no ²H. Where water or a CH₃, NH₃ or NH₄ group turns, a measured coupling is an average, and can be far smaller.", "The remaining notes are on the crystal's structure and ground state.", "The gap in r²SCAN is typically 20 to 30% too narrow, by our tests."], "caution": "Some of these results are doubtful; see the notes after them.", "structure": {"cell": {"a": 3.305, "b": 5.292, "c": 9.531}, "sites": [["Li", "2a", 0, 0.1668, 0], ["Zn", "2a", 0, 0.4295, 0.338], ["H", "2a", 0, 0.6283, 0.029], ["C", "2a", 0, 0.9413, 0.2715], ["O", "2a", 0, 0.1485, 0.1996], ["O", "2a", 0, 0.5258, 0.9436], ["O", "2a", 0, 0.728, 0.2079], ["O", "2a", 0, 0.9549, 0.4061]], "relaxed_in": "r²SCAN", "starting_structure": "a calculated one from the Open Quantum Materials Database"}, "values": {"sites": {"Li": {"Vzz_1e21_V_per_m2": -0.049, "asymmetry": 0.78, "isotope": "7Li", "quadrupole_coupling_size_MHz": 0.047, "highest_NQR_line_MHz": 0.026}, "Zn": {"Vzz_1e21_V_per_m2": 3.19, "asymmetry": 0.49, "Vzz_axis": "towards a neighbouring O", "isotope": "67Zn", "quadrupole_coupling_size_MHz": 9.4, "highest_NQR_line_MHz": 2.7}, "H": {"Vzz_1e21_V_per_m2": 3.52, "asymmetry": 0.03, "isotope": "2H", "quadrupole_coupling_size_MHz": 0.243, "highest_NQR_line_MHz": 0.184}, "C": {"Vzz_1e21_V_per_m2": 2.97, "asymmetry": 0.08}, "O1": {"Vzz_1e21_V_per_m2": 11.9, "asymmetry": 0.39, "isotope": "17O", "quadrupole_coupling_size_MHz": 7.4, "highest_NQR_line_MHz": 2.16}, "O2": {"Vzz_1e21_V_per_m2": 9.09, "asymmetry": 0.82, "isotope": "17O", "quadrupole_coupling_size_MHz": 5.63, "highest_NQR_line_MHz": 1.53}, "O3": {"Vzz_1e21_V_per_m2": 12.0, "asymmetry": 0.5, "isotope": "17O", "quadrupole_coupling_size_MHz": 7.4, "highest_NQR_line_MHz": 2.13}, "O4": {"Vzz_1e21_V_per_m2": 12.2, "asymmetry": 0.95, "isotope": "17O", "quadrupole_coupling_size_MHz": 7.54, "highest_NQR_line_MHz": 2.01}}}, "ground_state": {"method": "r²SCAN", "program": "dft", "energy_above_hull_meV_per_atom": 0, "magnetic_order": "none"}, "notes_on_the_results": {"notes": ["Where the asymmetry is near 1, Vzz's sign and axis say little."]}, "run_times": {"this_property": ["r²SCAN single point with electric field gradients (16 atoms, 240 k-points): 20 s on 4 vCPUs (AMD EPYC)."]}}